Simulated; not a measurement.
{"formula": "BaCaZnSn", "space_group": "F-43m", "property": "band gap", "method": {"name": "HSE06, without phonons or spin–orbit coupling, but for the values that name the coupling", "program": "dft", "known_error": "In our tests on 27 semiconductors to which it gave under 1 eV, HSE06 missed the measured gap by 0.2 eV on average."}, "notes": ["HSE06's band edges were sought on its k-mesh, at points where the ground state's bands lie at or near their edges, and where its own levels pointed to a narrower gap. So a place that symmetry doesn't fix is usually taken from those bands, and is only rough.", "The change that spin–orbit coupling makes to the gap is from HSE06 made self-consistent with it.", "Coordinates of k are in the reciprocal axes of the conventional cell."], "structure": {"cell": {"a": 7.991}, "sites": [["Ba", "4a", 0, 0, 0], ["Ca", "4b", 0.5, 0.5, 0.5], ["Zn", "4c", 0.25, 0.25, 0.25], ["Sn", "4d", 0.75, 0.75, 0.75]], "relaxed_in": "r²SCAN", "starting_structure": "a calculated one from the Alexandria database"}, "values": {"band_gap_eV": 0.28, "gap_type": "indirect", "valence_top_at": "near k = (0.35, 0.34, 0.34)", "conduction_bottom_at": "near k = (0.36, 0.01, 0)", "least_direct_gap_eV": 0.46, "least_direct_gap_at": "near k = (0.36, 0.36, 0)", "band_gap_with_spin_orbit_eV": 0.27, "least_direct_gap_with_spin_orbit_eV": 0.42}, "ground_state": {"method": "r²SCAN", "program": "dft", "energy_above_hull_meV_per_atom": 158, "band_gap_eV": 0.16, "band_gap_with_spin_orbit_eV": 0.16, "magnetic_order": "none"}, "run_times": {"this_property": ["HSE06 single point with band energies, 5 runs (4 atoms): from 7 s (3×3×3 k-mesh, bands at 3 k-points) to 16 s (5×5×5 k-mesh, bands at 11 k-points) on 16 vCPUs (AMD EPYC), summing to 63 s.", "HSE06+SOC single point with band energies (4 atoms, 3×3×3 k-mesh, bands at 3 k-points): 23 s on 16 vCPUs (AMD EPYC).", "Together these used 23 vCPU-minutes."]}}